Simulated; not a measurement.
{"formula": "Cs2AgF4", "space_group": "Cmce", "property": "relaxed structure and ground state", "method": {"name": "r²SCAN0", "program": "dft", "in_general": "The crystal is relaxed with density functional theory in a plane-wave PAW code, using r²SCAN0, a hybrid of r²SCAN with a quarter of exact exchange, with spin. DFT starts from a learned potential's guess (PET-MAD or PET-OMat) where that lies near the starting structure, and from the starting structure too where the guess goes far. A few collinear magnetic orders are tried wherever a moment survives, and the relaxation keeps the starting symmetry unless such an order lowers it. All this is at 0 K, for perfectly ordered crystals, without zero-point energy, spin–orbit coupling, a Hubbard U or long-range dispersion forces. Here r²SCAN relaxes each crystal first and searches its magnetic orders. r²SCAN0 then relaxes it again on a coarser k-mesh, and its energy is corrected to the usual mesh by the change that r²SCAN shows between the two. In HSE06, where we tested it, that leaves an error of about 2 meV per atom in an insulator, and up to 20 in a metal. Where both functionals give a crystal no moments and a gap of over 0.15 eV, and r²SCAN shows that the coarser mesh displaces its structure, that is corrected in the same way.", "caveats": ["An early structure has it in I4/mmm. This is the accepted orthorhombic one, with long and short Ag–F bonds in each layer."]}, "values": {"volume_Å3_per_atom": 21.1, "density_g_per_cm3": 5.06, "formation_energy_eV_per_atom": -2.348, "band_gap_eV": 3.89, "least_direct_gap_eV": 4.35, "magnetic_order": "ferromagnetic", "net_spin_moment_μB_per_formula_unit": 1.0, "largest_atomic_spin_moment_μB": 0.64}, "structure": {"cell": {"a": 14.189, "b": 6.453, "c": 6.453}, "sites": [["Cs", "8d", 0.3571, 0, 0], ["Ag", "4a", 0, 0, 0], ["F", "8d", 0.1481, 0, 0], ["F", "8f", 0, 0.2271, 0.2271]], "relaxed_in": "r²SCAN0", "starting_structure": "a calculated one from the Materials Project", "before_relaxation": {"space_group": "Cmce", "cell": {"a": 14.291, "b": 6.435, "c": 6.434}, "sites": [["Cs", "8d", 0.3566, 0, 0], ["Ag", "4a", 0, 0, 0], ["F", "8d", 0.1494, 0, 0], ["F", "8f", 0, 0.2325, 0.2307]]}}, "notes_on_the_results": {"notes": ["Relaxed Cs₂AgF₄: space group Cmce, 14 atoms in the primitive cell, 21.10 Å³ per atom, 5.06 g/cm³", "Neighbours: Cs has 9 F (1 at 2.97, 4 at 3.06 and 4 at 3.23 Å). Ag has 6 F (2 at 2.07, 2 at 2.10 and 2 at 2.49 Å) [AgF₆ octahedron, uneven bonds]. F1 has 1 Ag at 2.10 Å and 5 Cs (1 at 2.97 and 4 at 3.23 Å). F2 has 2 Ag at 2.07 and 2.49 Å (180° apart) and 4 Cs at 3.06 Å. The shortest Cs–Ag distance is 3.81 Å.", "DFT ends in this structure both from the starting structure and from a learned potential's guess.", "Formation energy: −2.348 eV per atom, from bcc Cs (space group Im-3m), fcc Ag (space group Fm-3m) and F₂ molecules.", "Magnetism: ferromagnetic, with a net moment of 1.00 μB per formula unit (μ₀M = 0.079 T). The pairs that F bridges at over 140° are Ag–F–Ag at 4.56 Å (180°). The moments within atomic spheres, whose radii are about 0.4 of each atom's shortest bond and so grow with it, are Ag 0.64, F1 0.09, F2 0.09 μB. r²SCAN searched the magnetic orders from nine collinear starts, and its best with opposed spins was then relaxed in r²SCAN0 too. In r²SCAN0 that lies 0.0 meV per Ag above parallel spins, which is too little to rank them. In r²SCAN itself, the best order with opposed spins lies 0.1 meV per Ag above parallel spins.", "r²SCAN had relaxed the crystal to 21.26 Å³ per atom.", "Band gap (r²SCAN0): 3.89 eV, from the top of the valence bands at Γ in the majority spin to the bottom of the conduction bands at the zone-boundary point k = (1, 0, 0.5) in the other. The least direct gap within one spin is 4.35 eV, at a point near k = (0.07, 0.25, 0.16). On this structure r²SCAN's gap is 0.88 eV, and its least direct gap within one spin is 1.57 eV. Here k is in the reciprocal axes of the conventional cell."]}, "run_times": {"this_calculation": ["r²SCAN single point, 11 runs: from 9 s (14 atoms, 36 k-points, spin-polarised, light settings) to 31 s (28 atoms, 18 k-points, spin-polarised) on 4 vCPUs, summing to 3.5 min.", "r²SCAN single point, 9 runs (spin-polarised): from 8 s to 18 s (both of those: 14 atoms, 128 k-points) on 16 vCPUs, summing to 1.9 min.", "r²SCAN relaxation, 2 runs (14 atoms, spin-polarised): 7 s (36 k-points, 2 steps) and 14 s (72 k-points, 8 steps) on 16 vCPUs (Intel Xeon).", "r²SCAN0 single point, 2 runs (14 atoms, 36 k-points, spin-polarised): 29 s to 1.8 min each on 16 vCPUs.", "r²SCAN0 single point (28 atoms, 18 k-points, spin-polarised): 28 s on 32 vCPUs (AMD EPYC).", "PBEsol+U single point, 4 runs (spin-polarised): from 6 s (14 atoms, 15 k-points) to 19 s (28 atoms, 9 k-points) on 4 vCPUs, summing to 51 s.", "PBEsol+U search for the lowest filling of the orbitals, 2 runs (spin-polarised, light settings): 39 s (28 atoms, 9 k-points) and 49 s (14 atoms, 15 k-points) on 4 vCPUs (Intel Xeon).", "r²SCAN0 single point (14 atoms, 36 k-points, spin-polarised): 3.6 min on 16 vCPUs (Intel Xeon).", "r²SCAN0 single point (28 atoms, 18 k-points, spin-polarised): 4.8 min on 32 vCPUs (Intel Xeon).", "r²SCAN0 relaxation (14 atoms, 36 k-points, spin-polarised, 4 steps): 1.9 min on 16 vCPUs (AMD EPYC).", "r²SCAN0 relaxation (28 atoms, 18 k-points, spin-polarised, 4 steps): 75 s on 32 vCPUs (AMD EPYC).", "r²SCAN single point with band energies, 3 runs (14 atoms, 128 k-points, spin-polarised): from 12 s (bands at 15 k-points) to 57 s (bands at 97 k-points) on 16 vCPUs (Intel Xeon), summing to 85 s.", "r²SCAN0 single point with band energies (14 atoms, 36 k-points, bands at 4 k-points, spin-polarised): 67 s on 16 vCPUs (Intel Xeon).", "Together these used 7.2 vCPU-hours."]}}